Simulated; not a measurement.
{"formula": "Y2Ir2O7", "space_group": "Fd-3m", "property": "Bader charges", "method": {"name": "r²SCAN, with Bader's analysis of the density", "program": "our DFT code", "known_error": "In our tests on over 100 crystals, our DFT code's and VASP's mean charges of an element differed by 0.01 e in the median, and by about 0.3 e at most, in perchlorates, where our DFT code's match a calculation with all the electrons."}, "notes": ["Sites are numbered by element in the order of the structure's list, and are given only where an element's atoms differ by 0.05 e or more.", "A Bader charge is not an oxidation state: in a salt it's usually smaller, and in an alloy it also counts how the atoms share the space.", "Our own script averages the atoms' charges, and gives any maximum of the density on a bond between two like atoms of a non-metal or metalloid to those atoms.", "Electrons between the atoms, as in an electride, count as an atom's unless the density has a maximum there.", "The values leave out spin–orbit coupling.", "The remaining notes are on the crystal's structure and ground state.", "Without a U, r²SCAN can turn an insulating oxide or halide with moments into a metal.", "The magnetic orders were compared without spin–orbit coupling, which is strong on Ir, and can change which is lowest.", "r²SCAN can give a metal moments that are too large, or that the real one lacks, and can choose the wrong order."], "caution": "The crystal's structure or ground state is in some doubt; see the notes after the results.", "structure": {"origin_choice": 2, "cell": {"a": 10.164}, "sites": [["Y", "16c", 0, 0, 0], ["Ir", "16d", 0.5, 0.5, 0.5], ["O", "8a", 0.125, 0.125, 0.125], ["O", "48f", 0.4128, 0.125, 0.125]], "relaxed_in": "r²SCAN", "starting_structure": "a calculated one from the Materials Project"}, "values": {"mean_charges_e": {"Y": 2.26, "Ir": 1.8, "O": -1.16}, "charges_of_unlike_sites_e": {"O1": -1.45, "O2": -1.11}, "mean_basin_volumes_Å3": {"Y": 12.1, "Ir": 12.6, "O": 11.7}}, "ground_state": {"method": "r²SCAN", "program": "our DFT code", "energy_above_hull_meV_per_atom": 0, "magnetic_order": "ferromagnetic"}, "notes_on_the_results": {"notes": ["The remaining notes are on the crystal's structure and ground state.", "The Ir ions lie on a symmetry axis and, by a rough count from the net moment, may have their d level partly filled, and no run started from a Jahn–Teller distortion that alternates from ion to ion. So r²SCAN could have missed a gap that needs such a distortion, or an order of the orbitals or charges.", "Spin–orbit coupling takes the ground state's density of states at the Fermi level from 0.25 to 0.39 per eV per atom.", "Spin–orbit coupling takes the ground state's largest spin moment from 0.50 to 0.26 μB."]}, "run_times": {"this_property": ["Our DFT code, r²SCAN single point with Bader charges (22 atoms, 432 k-points, spin-polarised): 22 s on 16 vCPUs (Intel Xeon)."]}}